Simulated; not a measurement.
{"material": "amorphous Si₈₁Sr₁₉ oxynitride with 38% N", "family": "silicate glasses and oxynitrides", "design": {"base": "Si", "second": "Sr", "second_percent": 19, "third": null, "third_percent": 0, "fourth": null, "fourth_percent": 0, "nitrogen": 38}, "nominal_atomic_percent": {"N": 22.93, "O": 37.41, "Si": 32.13, "Sr": 7.54}, "method": "One cell of this glass, which learned potentials quenched from the melt and DFT then relaxed. One cell's values scatter about the glass's. Springs kept the hot anions from pairing. So fast a quench leaves more disorder than a real glass has, and the composition may really crystallise or unmix. VASP then calculated the cells in r²SCAN+rVV10 at one k-point, without spin. A cell counts as relaxed if no force is over 0.15 eV/Å. A learned potential proposes how the ions follow a strain or a field, and directions in which it slides are pinned. That can leave one cell's modulus a fifth too high. The moduli are Voigt's averages, an upper bound. Neighbours are counted within 1.32 times the cation's usual distance to its three nearest anions, and their means are over the cations. The mean bond length averages each kind of bond's median. The formation energy is from the elements' crystals and molecules, whose runs had their own cutoff and k-meshes, with no correction. The electrons' responses are plain r²SCAN's. The spectrum is of independent electrons on a finer mesh, with the empty bands raised by HSE06's shift. Tauc's line is fitted where α is 30,000 to 200,000 per cm, and no gap is given where it ends well below the cells' lowest transitions. The index is at 633 nm, from ε∞ in a finite field, with that spectrum's dispersion.", "check_against_measurements": {"summary": "Against measurements on dense films and bulk glasses of oxides and oxynitrides, this method's mean error, and its root-mean-square error in a change, were: density 1% low and 5% (45 cases); Young's modulus 18% low and 21% (29 cases); index 1% high and 3% (34 cases); dielectric constant κ 3% low and 37% (76 cases); Tauc gap 13% low and 23% (31 cases, and 1 with no value). Over amorphous materials of all sorts, they were 1% high and 2% for 50 bond lengths, and 1% high and 13% for 53 coordination numbers. No formation energy or thermal conductivity was compared.", "properties": {"density": {"bar": "met", "least_change_taken_as_resolved": "12%"}, "Young's modulus": {"bar": "missed, with an error in a change of 21% (23% among films), against a bar of 11% and 64% for predicting no change", "least_change_taken_as_resolved": "26%"}, "refractive index": {"bar": "missed, with an error in a change of 4.1% among films, against a bar of 3.5% and 19% for predicting no change", "least_change_taken_as_resolved": "7%"}, "dielectric constant κ": {"bar": "missed, with an error in a change of 37% (45% among films), against a bar of 15% and 90% for predicting no change", "least_change_taken_as_resolved": "45%"}, "Tauc gap": {"bar": "missed, with an error in a change of 23%, against a bar of 9% and 39% for predicting no change", "least_change_taken_as_resolved": "26%"}, "mean bond length": {"bar": "missed, with an error in a change of 2.7% among films, against a bar of 2% and 22% for predicting no change", "least_change_taken_as_resolved": "4%"}, "mean coordination number": {"bar": "missed, with an error in a change of 13% (15% among films), against a bar of 10% and 69% for predicting no change", "least_change_taken_as_resolved": "17%"}}}, "atoms_in_the_cell": {"N": 22, "O": 36, "Si": 31, "Sr": 7}, "density_g_per_cm3": 3.101, "youngs_modulus_gpa": 106.776, "mean_coordination": 4.579, "mean_bond_length_angstrom": 1.999, "formation_energy_ev_per_atom": -2.276, "bulk_modulus_gpa": 70.339, "shear_modulus_gpa": 42.813, "failures": [], "structure_from_the_learned_potential": {"cubic_cell_side_angstrom": 10.862, "positions_angstrom": {"N": [[2.826, 0.788, 8.312], [8.527, 9.485, 8.1], [8.031, 10.55, 0.933], [3.83, 4.503, 10.026], [1.483, 4.47, 4.926], [6.179, 6.868, 3.413], [5.163, 3.083, 7.865], [4.709, 5.949, 1.629], [0.092, 8.062, 9.01], [10.039, 3.12, 5.646], [7.971, 1.978, 7.378], [5.063, 4.257, 3.88], [0.519, 6.767, 2.998], [0.113, 5.143, 7.489], [6.607, 8.009, 0.827], [9.89, 5.741, 5.061], [3.197, 0.819, 0.675], [10.283, 5.703, 0.635], [6.39, 7.508, 7.619], [1.107, 1.691, 9.931], [7.507, 5.294, 1.222], [10.195, 9.167, 4.246]], "O": [[1.371, 7.076, 5.554], [6.048, 5.187, 6.112], [3.64, 0.489, 5.735], [2.12, 9.785, 10.073], [6.421, 2.872, 1.994], [3.531, 6.556, 4.172], [2.093, 5.434, 1.032], [3.753, 6.981, 6.786], [7.395, 8.536, 5.462], [4.057, 7.451, 9.288], [4.572, 1.568, 3.059], [4.284, 9.399, 7.567], [5.314, 10.297, 1.52], [7.074, 9.455, 3.166], [3.072, 8.948, 5.157], [3.664, 3.54, 1.733], [5.63, 0.58, 7.381], [3.168, 10.417, 3.109], [9.779, 4.092, 2.876], [10.274, 0.591, 2.092], [1.261, 0.158, 4.865], [8.737, 3.265, 0.691], [7.793, 4.024, 4.377], [9.507, 0.562, 5.457], [6.305, 3.229, 10.332], [6.151, 5.314, 8.914], [9.907, 8.641, 1.653], [0.172, 9.677, 6.79], [10.493, 10.085, 10.669], [9.321, 7.533, 6.938], [1.3, 7.781, 0.498], [10.584, 1.376, 7.687], [1.584, 2.973, 7.22], [8.622, 7.267, 3.303], [6.075, 2.489, 5.517], [8.25, 5.404, 7.379]], "Si": [[6.314, 2.07, 7.182], [5.223, 3.965, 9.259], [2.936, 7.392, 5.438], [6.685, 5.799, 7.494], [7.334, 8.021, 3.933], [4.069, 0.116, 7.321], [6.336, 4.02, 5.026], [1.265, 1.718, 8.257], [4.925, 3.078, 2.63], [2.431, 0.594, 10.066], [9.408, 1.804, 6.571], [0.717, 5.94, 4.537], [10.105, 7.992, 3.166], [4.776, 5.926, 3.392], [4.056, 0.387, 1.997], [7.722, 8.455, 7.046], [0.747, 8.931, 10.256], [6.813, 9.547, 1.505], [0.579, 3.99, 6.316], [9.693, 5.892, 6.767], [2.756, 10.439, 4.684], [10.103, 8.827, 7.793], [3.626, 4.875, 0.743], [7.136, 3.66, 0.746], [9.676, 10.229, 1.243], [9.214, 4.739, 1.43], [6.391, 6.573, 1.659], [10.707, 10.265, 5.285], [4.659, 7.868, 7.889], [9.403, 4.224, 4.491], [0.781, 6.402, 1.332]], "Sr": [[8.165, 0.977, 3.341], [8.74, 0.848, 9.496], [1.079, 2.289, 1.459], [3.535, 3.104, 5.835], [1.951, 5.998, 8.895], [8.625, 7.32, 10.266], [3.889, 8.407, 0.506]]}}, "structure_relaxed_by_dft": {"cubic_cell_side_angstrom": 10.824, "positions_angstrom": {"N": [[2.819, 0.789, 8.309], [8.516, 9.461, 8.087], [8.016, 10.521, 0.91], [3.769, 4.467, 9.973], [1.496, 4.451, 4.887], [6.151, 6.852, 3.391], [5.123, 3.08, 7.796], [4.667, 5.928, 1.623], [0.117, 8.025, 8.962], [10.023, 3.092, 5.58], [7.959, 1.995, 7.364], [5.054, 4.246, 3.859], [0.529, 6.747, 2.978], [0.116, 5.092, 7.449], [6.557, 7.998, 0.815], [9.854, 5.713, 5.03], [3.138, 0.842, 0.721], [10.233, 5.695, 0.593], [6.374, 7.481, 7.632], [1.071, 1.695, 9.897], [7.453, 5.264, 1.196], [10.151, 9.144, 4.216]], "O": [[1.355, 7.039, 5.561], [6.043, 5.186, 6.081], [3.643, 0.476, 5.739], [2.13, 9.755, 10.067], [6.398, 2.824, 1.976], [3.522, 6.538, 4.193], [2.056, 5.368, 1.049], [3.734, 6.941, 6.822], [7.357, 8.5, 5.45], [4.044, 7.423, 9.328], [4.523, 1.568, 3.098], [4.276, 9.364, 7.596], [5.308, 10.313, 1.496], [7.05, 9.433, 3.146], [3.049, 8.909, 5.198], [3.655, 3.512, 1.716], [5.632, 0.572, 7.377], [3.199, 10.325, 3.122], [9.744, 4.068, 2.817], [10.249, 0.611, 2.074], [1.267, 0.174, 4.834], [8.693, 3.244, 0.629], [7.77, 3.998, 4.335], [9.461, 0.547, 5.437], [6.238, 3.178, 10.281], [6.105, 5.281, 8.897], [9.879, 8.607, 1.625], [0.197, 9.645, 6.756], [10.467, 10.051, 10.613], [9.294, 7.502, 6.915], [1.309, 7.733, 0.486], [10.566, 1.384, 7.639], [1.613, 2.948, 7.16], [8.591, 7.237, 3.271], [6.075, 2.463, 5.479], [8.225, 5.376, 7.374]], "Si": [[6.3, 2.066, 7.152], [5.163, 3.932, 9.208], [2.924, 7.352, 5.469], [6.661, 5.772, 7.487], [7.308, 7.997, 3.915], [4.066, 0.117, 7.333], [6.321, 4.007, 5.006], [1.279, 1.722, 8.228], [4.909, 3.06, 2.623], [2.401, 0.605, 10.063], [9.383, 1.803, 6.535], [0.719, 5.918, 4.514], [10.072, 7.963, 3.143], [4.754, 5.912, 3.385], [4.031, 0.393, 2.011], [7.695, 8.433, 7.037], [0.76, 8.894, 10.212], [6.789, 9.537, 1.484], [0.599, 3.956, 6.274], [9.66, 5.861, 6.744], [2.76, 10.389, 4.688], [10.081, 8.801, 7.762], [3.597, 4.85, 0.731], [7.086, 3.632, 0.717], [9.655, 10.201, 1.228], [9.161, 4.726, 1.378], [6.348, 6.558, 1.637], [10.675, 10.235, 5.259], [4.651, 7.836, 7.926], [9.378, 4.2, 4.439], [0.768, 6.366, 1.317]], "Sr": [[8.141, 0.981, 3.34], [8.807, 0.948, 9.502], [1.051, 2.36, 1.453], [3.529, 3.037, 5.742], [1.924, 5.99, 8.869], [8.579, 7.375, 10.222], [3.842, 8.393, 0.58]]}}, "run_times": ["melt and quench on the learned potential PET-MAD-S 1.6 (with VASP's single points, to correct its pressure), 6 runs (96 to 103 atoms): 5,232 to 6,734 s each on 4 vCPUs (AMD EPYC).", "r²SCAN+rVV10 relaxation in VASP, 6 runs (96 to 103 atoms): 212 to 810 s each on 16 vCPUs (AMD EPYC, Intel Xeon).", "r²SCAN response to a field in VASP, 4 runs (96 to 103 atoms): 623 to 1,407 s each on 16 vCPUs (AMD EPYC, Intel Xeon).", "r²SCAN+rVV10 force constants in VASP, 4 runs (96 to 103 atoms): 411 to 748 s each on 16 vCPUs (AMD EPYC, Intel Xeon).", "r²SCAN+rVV10 elastic constants in VASP, 6 runs (96 to 103 atoms): 623 to 854 s each on 16 vCPUs (AMD EPYC, Intel Xeon).", "HSE06 levels in VASP, 4 runs (96 to 103 atoms): 90 to 281 s each on 16 vCPUs (AMD EPYC, Intel Xeon).", "r²SCAN optical spectrum in VASP, 4 runs (96 to 103 atoms): 394 to 652 s each on 16 vCPUs (AMD EPYC, Intel Xeon)."]}